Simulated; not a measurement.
{"formula": "W2Pd3Pt", "space_group": "Pmm2", "property": "plasma frequency and Fermi velocity", "method": {"name": "r²SCAN", "program": "The DFT code and BoltzTraP2 26.3.1", "known_error": "In our tests on 28 metals, its plasma frequencies missed the measured ones by 13% in the median and were mostly too high, most of all in the magnets Fe and FeSn, at 1.7 and 2.6 times the measured."}, "notes": ["BoltzTraP2 interpolated the bands from 392 irreducible k-points. The sums over the Fermi surface are at 300 K, without spin–orbit coupling. The plasma frequency is Drude's, unscreened. All electrons are taken to have one mean free path λ, which isn't calculated. Correlations that make electrons heavier are left out."], "structure": {"cell": {"a": 2.761, "b": 3.939, "c": 8.224}, "sites": [["W", "1a", 0, 0, 0], ["W", "1d", 0.5, 0.5, 0.499], ["Pd", "1a", 0, 0, 0.3367], ["Pd", "1a", 0, 0, 0.6643], ["Pd", "1d", 0.5, 0.5, 0.8309], ["Pt", "1d", 0.5, 0.5, 0.1619]], "relaxed_in": "r²SCAN", "starting_structure": "a calculated one from the Open Quantum Materials Database"}, "values": {"plasma_frequency_eV": 5.32, "rms_fermi_velocity_1e5_m_per_s": 5.42, "resistivity_times_mean_free_path_1e-16_ohm_m2": 10.3, "lowest_plasma_frequency_eV": 3.44, "highest_plasma_frequency_eV": 6.96, "resistivity_times_mean_free_path_along_best_axis_1e-16_ohm_m2": 6.38, "resistivity_times_mean_free_path_along_worst_axis_1e-16_ohm_m2": 23.5}, "ground_state": {"method": "r²SCAN", "program": "dft", "energy_above_hull_meV_per_atom": 21, "magnetic_order": "none"}, "notes_on_the_results": {"notes": ["The plasma frequency is 6.96 eV along a, 4.96 along b and 3.44 along c, with a root mean square of 5.32. On their own k-mesh, these sums have 0.55 states per eV and atom at the Fermi level.", "The resistivity times λ is 6.38 × 10⁻¹⁶ Ω m² along a, 10.8 along b and 23.5 along c, with a harmonic mean of 10.3."]}, "run_times": {"this_property": ["r²SCAN single point with band energies, 2 runs (6 atoms, 480 k-points): 19 s (bands at 153 k-points) and 41 s (bands at 320 k-points) on 4 vCPUs (AMD EPYC).", "r²SCAN single point with band energies (6 atoms, 480 k-points, bands at 392 k-points): 11 s on 16 vCPUs (AMD EPYC).", "BoltzTraP2, band interpolation and Boltzmann transport, 2 runs (6 atoms, 8 bands): 7 s (153 irreducible k-points) and 7 s (392 irreducible k-points) on 4 vCPUs (AMD EPYC).", "Together these used 7.9 vCPU-minutes."]}}